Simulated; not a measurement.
{"series": "C2H5*, on the clean faces of conductors", "what_changes": "the face", "about": "These values are gathered from the members' own records, and the series may have further members that aren't given here. A pair of members is compared in the methods that have both. The methods disagree on it if two put it in opposite orders, each by more than any stated margin, and it's otherwise too close to tell if one is within that margin. Signs are counted likewise. A percentage is null where the mean size is within the margin. Agreement between methods doesn't show that they're right.", "quantities": [{"quantity": "the energy of 2 CH4(g) → C2H5* + 1.5 H2(g), in eV", "methods_and_checks": ["Plane-wave PAW DFT. rev-vdW-DF2 made the structures and vibrations, from starts that learned potentials proposed, and r²SCAN+rVV10, optB88-vdW and RPBE are single points on those structures. optB88-vdW is close kin to rev-vdW-DF2, so their agreement shows little, and RPBE has no dispersion, so it binds large fragments too weakly. A star marks what is adsorbed. Each fragment is alone in its cell on a clean face, where a film that grows is crowded and rough. Energies are electronic, with no zero-point energy unless they say so. Against 9 binding energies of H, O and small molecules on Ru, Rh and Ir, derived from measurements, the mean absolute error was 0.33 eV (29% of the mean size) in rev-vdW-DF2, 0.49 (43%) in r²SCAN+rVV10, 0.33 (29%) in optB88-vdW and 0.29 (25%) in RPBE. In rev-vdW-DF2, all of them were too strong. RPBE's error is mostly that of NH₃ and two alkanes, which it binds too weakly or not at all. In rev-vdW-DF2, 7 differences between them of over 0.2 eV (0.61 on average) were 25% off, and 100% had the right sign. So rev-vdW-DF2 missed our pass mark (0.2 eV and 25%, with differences under 50% off and 85% right in sign). Trends between faces are barely tested. No measured case had a halogen, a precursor or a large ligand, or was on Mo or a compound."], "members": [{"member": "Al₃Sc(111)", "rev-vdW-DF2": 0.94, "r²SCAN+rVV10": 1.01, "optB88-vdW": 0.93, "RPBE": 1.7}, {"member": "Al₃Ta(110)", "rev-vdW-DF2": 1.0, "r²SCAN+rVV10": 1.18, "optB88-vdW": 0.93, "RPBE": 1.5}, {"member": "Al₃Ti(110)", "rev-vdW-DF2": 1.19, "r²SCAN+rVV10": 1.36, "optB88-vdW": 1.12, "RPBE": 1.68}, {"member": "C49-TiSi₂(021)", "rev-vdW-DF2": 0.39, "r²SCAN+rVV10": 0.41, "optB88-vdW": 0.39, "RPBE": 1.13}, {"member": "C54-TiSi₂(111)", "rev-vdW-DF2": 0.87, "r²SCAN+rVV10": 0.94, "optB88-vdW": 0.87, "RPBE": 1.53}, {"member": "C54-TiSi₂(131)", "rev-vdW-DF2": 0.62, "r²SCAN+rVV10": 0.67, "optB88-vdW": 0.61, "RPBE": 1.4}, {"member": "Co(0001)", "rev-vdW-DF2": 1.0, "r²SCAN+rVV10": 0.92, "optB88-vdW": 1.09, "RPBE": 1.99}, {"member": "CoAl(110)", "rev-vdW-DF2": 0.94, "r²SCAN+rVV10": 0.9, "optB88-vdW": 1.01, "RPBE": 1.75}, {"member": "CoSi(100)", "rev-vdW-DF2": 0.75, "r²SCAN+rVV10": 0.75, "optB88-vdW": 0.75, "RPBE": 1.48}, {"member": "CoSi₂(110)", "rev-vdW-DF2": 0.78, "r²SCAN+rVV10": 0.85, "optB88-vdW": 0.7, "RPBE": 1.44}, {"member": "CoSi₂(111)", "rev-vdW-DF2": 0.73, "r²SCAN+rVV10": 0.73, "optB88-vdW": 0.69, "RPBE": 1.38}, {"member": "CsCl-type RuSi(110)", "rev-vdW-DF2": 1.23, "r²SCAN+rVV10": 1.35, "optB88-vdW": 1.08, "RPBE": 1.81}, {"member": "Cu(111)", "rev-vdW-DF2": 1.63, "r²SCAN+rVV10": 1.57, "optB88-vdW": 1.61, "RPBE": 2.37}, {"member": "D0₂₃-ZrAl₃(110)", "rev-vdW-DF2": 0.95, "r²SCAN+rVV10": 1.09, "optB88-vdW": 0.89, "RPBE": 1.47}, {"member": "HfN(100)", "rev-vdW-DF2": 0.64, "r²SCAN+rVV10": 0.5, "optB88-vdW": 0.5, "RPBE": 1.23}, {"member": "HfSi(210)", "rev-vdW-DF2": 1.13, "r²SCAN+rVV10": 1.25, "optB88-vdW": 1.12, "RPBE": 1.84}, {"member": "Ir(100)", "rev-vdW-DF2": 0.62, "r²SCAN+rVV10": 0.6, "optB88-vdW": 0.61, "RPBE": 1.41}, {"member": "Ir(111)", "rev-vdW-DF2": 0.78, "r²SCAN+rVV10": 0.78, "optB88-vdW": 0.75, "RPBE": 1.58}, {"member": "Ir(211)", "rev-vdW-DF2": 0.29, "r²SCAN+rVV10": 0.21, "optB88-vdW": 0.33, "RPBE": 1.05}, {"member": "IrAl(110)", "rev-vdW-DF2": 1.03, "r²SCAN+rVV10": 1.11, "optB88-vdW": 1.02, "RPBE": 1.71}, {"member": "IrSi(011)", "rev-vdW-DF2": 0.37, "r²SCAN+rVV10": 0.33, "optB88-vdW": 0.35, "RPBE": 0.99}, {"member": "MnP-type RhSi(011)", "rev-vdW-DF2": 0.44, "r²SCAN+rVV10": 0.45, "optB88-vdW": 0.38, "RPBE": 1.04}, {"member": "Mo(110)", "rev-vdW-DF2": 0.4, "r²SCAN+rVV10": 0.38, "optB88-vdW": 0.49, "RPBE": 1.32}, {"member": "Mo(111)", "rev-vdW-DF2": 0.62, "r²SCAN+rVV10": 0.55, "optB88-vdW": 0.62, "RPBE": 1.45}, {"member": "Mo(321)", "rev-vdW-DF2": 0.19, "r²SCAN+rVV10": 0.13, "optB88-vdW": 0.22, "RPBE": 0.93}, {"member": "Mo₃Si(110)", "rev-vdW-DF2": 0.76, "r²SCAN+rVV10": 0.86, "optB88-vdW": 0.72, "RPBE": 1.37}, {"member": "Mo₅Si₃(110)", "rev-vdW-DF2": 0.73, "r²SCAN+rVV10": 0.81, "optB88-vdW": 0.69, "RPBE": 1.32}, {"member": "NbSi₂(10-12)", "rev-vdW-DF2": 0.52, "r²SCAN+rVV10": 0.53, "optB88-vdW": 0.53, "RPBE": 1.24}, {"member": "Ni(111)", "rev-vdW-DF2": 1.07, "r²SCAN+rVV10": 1.05, "optB88-vdW": 1.11, "RPBE": 1.97}, {"member": "NiAl(100)", "rev-vdW-DF2": 0.42, "r²SCAN+rVV10": 0.5, "optB88-vdW": 0.35, "RPBE": 1.0}, {"member": "NiAl(110)", "rev-vdW-DF2": 1.5, "r²SCAN+rVV10": 1.67, "optB88-vdW": 1.41, "RPBE": 2.09}, {"member": "NiSi(010)", "rev-vdW-DF2": 0.37, "r²SCAN+rVV10": 0.32, "optB88-vdW": 0.34, "RPBE": 1.04}, {"member": "NiSi(111)", "rev-vdW-DF2": 0.16, "r²SCAN+rVV10": 0.15, "optB88-vdW": 0.12, "RPBE": 0.8}, {"member": "NiSi₂(111)", "rev-vdW-DF2": 0.37, "r²SCAN+rVV10": 0.35, "optB88-vdW": 0.32, "RPBE": 0.99}, {"member": "Ni₂Al₃(10-11)", "rev-vdW-DF2": 0.47, "r²SCAN+rVV10": 0.55, "optB88-vdW": 0.4, "RPBE": 1.04}, {"member": "Pt(111)", "rev-vdW-DF2": 0.69, "r²SCAN+rVV10": 0.66, "optB88-vdW": 0.65, "RPBE": 1.46}, {"member": "PtSi(011)", "rev-vdW-DF2": 0.05, "r²SCAN+rVV10": -0.04, "optB88-vdW": 0.01, "RPBE": 0.64}, {"member": "Rh(100)", "rev-vdW-DF2": 0.83, "r²SCAN+rVV10": 0.78, "optB88-vdW": 0.85, "RPBE": 1.7}, {"member": "Rh(111)", "rev-vdW-DF2": 0.95, "r²SCAN+rVV10": 0.95, "optB88-vdW": 0.91, "RPBE": 1.75}, {"member": "Rh(211)", "rev-vdW-DF2": 0.59, "r²SCAN+rVV10": 0.56, "optB88-vdW": 0.6, "RPBE": 1.36}, {"member": "RhAl(110)", "rev-vdW-DF2": 1.27, "r²SCAN+rVV10": 1.39, "optB88-vdW": 1.25, "RPBE": 1.94}, {"member": "Ru(0001)", "rev-vdW-DF2": 0.74, "r²SCAN+rVV10": 0.72, "optB88-vdW": 0.82, "RPBE": 1.64}, {"member": "Ru(10-11)", "rev-vdW-DF2": 0.52, "r²SCAN+rVV10": 0.47, "optB88-vdW": 0.61, "RPBE": 1.43}, {"member": "Ru(10-15)", "rev-vdW-DF2": 0.47, "r²SCAN+rVV10": 0.41, "optB88-vdW": 0.53, "RPBE": 1.29}, {"member": "RuAl(100)", "rev-vdW-DF2": 0.75, "r²SCAN+rVV10": 0.96, "optB88-vdW": 0.67, "RPBE": 1.27}, {"member": "RuAl(110)", "rev-vdW-DF2": 0.79, "r²SCAN+rVV10": 0.74, "optB88-vdW": 0.91, "RPBE": 1.69}, {"member": "TaSi₂(10-12)", "rev-vdW-DF2": 0.62, "r²SCAN+rVV10": 0.62, "optB88-vdW": 0.63, "RPBE": 1.35}, {"member": "TiN(100)", "rev-vdW-DF2": 1.26, "r²SCAN+rVV10": 1.19, "optB88-vdW": 1.14, "RPBE": 1.89}, {"member": "TiSi(210)", "rev-vdW-DF2": 1.05, "r²SCAN+rVV10": 1.17, "optB88-vdW": 1.04, "RPBE": 1.75}, {"member": "Ti₅Si₃(0001)", "note": "It has no spin in r²SCAN+rVV10, which would make the slab a stronger magnet. Its energy includes rev-vdW-DF2's change with spin less the clean slab's, of -0.03 eV. It had the program's warning on its electronic state: changed order, unconfirmed state.", "rev-vdW-DF2": -0.22, "r²SCAN+rVV10": -0.18, "optB88-vdW": -0.16, "RPBE": 0.78}, {"member": "W(110)", "rev-vdW-DF2": 0.39, "r²SCAN+rVV10": 0.28, "optB88-vdW": 0.51, "RPBE": 1.29}, {"member": "ZrSi₂(021)", "rev-vdW-DF2": 0.28, "r²SCAN+rVV10": 0.29, "optB88-vdW": 0.27, "RPBE": 1.0}, {"member": "hexagonal MoSi₂(10-11)", "rev-vdW-DF2": 0.6, "r²SCAN+rVV10": 0.6, "optB88-vdW": 0.58, "RPBE": 1.21}, {"member": "tetragonal MoSi₂(110)", "rev-vdW-DF2": 1.02, "r²SCAN+rVV10": 1.16, "optB88-vdW": 0.94, "RPBE": 1.75}, {"member": "tetragonal MoSi₂(112)", "rev-vdW-DF2": 0.22, "r²SCAN+rVV10": 0.24, "optB88-vdW": 0.18, "RPBE": 0.76}, {"member": "tetragonal WSi₂(112)", "rev-vdW-DF2": 0.16, "r²SCAN+rVV10": 0.18, "optB88-vdW": 0.13, "RPBE": 0.71}, {"member": "β-Mo₂N(001)", "rev-vdW-DF2": 0.75, "r²SCAN+rVV10": 0.73, "optB88-vdW": 0.72, "RPBE": 1.6}, {"member": "γ-TiAl(110)", "rev-vdW-DF2": 1.26, "r²SCAN+rVV10": 1.42, "optB88-vdW": 1.18, "RPBE": 1.73}, {"member": "ε-TaN(10-11)", "rev-vdW-DF2": 0.11, "r²SCAN+rVV10": 0.07, "optB88-vdW": 0.11, "RPBE": 1.04}, {"member": "η₂-CuAl(001)", "rev-vdW-DF2": 0.63, "r²SCAN+rVV10": 0.77, "optB88-vdW": 0.54, "RPBE": 1.21}, {"member": "θ-CuAl₂(001)", "rev-vdW-DF2": 0.85, "r²SCAN+rVV10": 1.01, "optB88-vdW": 0.77, "RPBE": 1.36}, {"member": "θ-CuAl₂(101)", "rev-vdW-DF2": 0.95, "r²SCAN+rVV10": 0.95, "optB88-vdW": 0.9, "RPBE": 1.5}], "agreement": {"margin": 0.05, "all methods but RPBE": {"on_each_member's_sign": {"agree": 61, "disagree": 0, "too_close_to_tell": 1}, "on_each_pair's_order": {"agree": 1576, "disagree": 62, "too_close_to_tell": 253}}, "all methods": {"on_each_member's_sign": {"agree": 60, "disagree": 1, "too_close_to_tell": 1}, "on_each_pair's_order": {"agree": 1441, "disagree": 166, "too_close_to_tell": 284}}, "r²SCAN+rVV10 against rev-vdW-DF2": {"on_each_member's_sign": {"agree": 61, "disagree": 0, "too_close_to_tell": 1}, "on_each_pair's_order": {"agree": 1656, "disagree": 14, "too_close_to_tell": 221}, "mean_difference": 0.0231, "mean_absolute_difference_as_percent_of_the_mean_size": 9.3, "mean_absolute_difference_in_changes_between_members_as_percent_of_their_mean_size": 22.5}, "optB88-vdW against rev-vdW-DF2": {"on_each_member's_sign": {"agree": 61, "disagree": 0, "too_close_to_tell": 1}, "on_each_pair's_order": {"agree": 1643, "disagree": 7, "too_close_to_tell": 241}, "mean_difference": -0.0184, "mean_absolute_difference_as_percent_of_the_mean_size": 6.9, "mean_absolute_difference_in_changes_between_members_as_percent_of_their_mean_size": 15.7}, "RPBE against rev-vdW-DF2": {"on_each_member's_sign": {"agree": 60, "disagree": 1, "too_close_to_tell": 1}, "on_each_pair's_order": {"agree": 1518, "disagree": 85, "too_close_to_tell": 288}, "mean_difference": 0.704, "mean_absolute_difference_as_percent_of_the_mean_size": 99.4, "mean_absolute_difference_in_changes_between_members_as_percent_of_their_mean_size": 37.1}}}]}